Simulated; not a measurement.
{"formula": "SnGeS4", "space_group": "C2/m", "property": "Mössbauer parameters", "of": {"nucleus": "119Sn"}, "method": {"name": "r²SCAN+rVV10", "program": "dft", "known_error": "In our tests its isomer shifts missed 27 measured ones by 0.12 mm/s on average, and its splittings were typically a quarter off, and too large for tin(II)."}, "notes": ["The parameters are for atoms at rest. Velocities are for the γ ray of 23.87 keV. The splitting has the sign of eQVzz, for the excited level's tabulated quadrupole moment Q of −132 mb (Stone, IAEA, INDC(NDS)-0833, 2021).", "The isomer shift is against CaSnO₃ or SnO₂, from the density at the nucleus by a straight line that is fitted to the measured shifts of 27 sites. How well it ranks similar crystals hasn't been tested.", "Spin–orbit coupling is left out, which can move the gradients at and beside Sn. In our tests it moved some heavy elements' by next to nothing, and Bi's in Bi₂Se₃ by over half.", "Where the asymmetry is near 1, the signs and Vzz's axis say little.", "The remaining notes are on the crystal's structure and ground state.", "The gap in r²SCAN+rVV10 is typically 20 to 30% too narrow, by our tests."], "structure": {"cell": {"a": 13.378, "b": 3.539, "c": 6.142, "beta": 117.66}, "sites": [["Sn", "2a", 0, 0, 0], ["Ge", "2d", 0, 0.5, 0.5], ["S", "4i", 0.119, 0, 0.467], ["S", "4i", 0.3789, 0, 0.0609]], "relaxed_in": "r²SCAN+rVV10", "starting_structure": "a calculated one from the Alexandria database"}, "values": {"sites": {"Sn": {"isomer_shift_mm_per_s": 1.07, "quadrupole_splitting_mm_per_s": -0.09, "Vzz_1e21_V_per_m2": 0.97, "asymmetry": 0.84, "Vzz_axis": "at 69° to its shortest bond (to S)"}}}, "ground_state": {"method": "r²SCAN+rVV10", "program": "dft", "energy_above_hull_meV_per_atom": 82, "magnetic_order": "none"}, "notes_on_the_results": {"notes": ["By Löwdin's projections, Sn's valence shell holds 1.16 s and 2.02 p electrons, of which the p orbital along the axis of Vzz holds 0.67 electrons, and the two across it 0.67 each on average. These counts move charge from anions to cations, so they compare only between sites with like neighbours, and to about 0.03 electron. In our tests an imbalance of under 0.2 electron followed the gradient poorly. In a few test crystals an s electron was worth about +3.6 mm/s of shift, and a p electron −0.4."]}, "run_times": {"this_property": ["r²SCAN+rVV10 single point with electric field gradients (6 atoms, 288 k-points): 12 s on 4 vCPUs (AMD EPYC).", "r²SCAN+rVV10 single point (6 atoms, 288 k-points): 15 s on 4 vCPUs (AMD EPYC).", "Together these used 1.8 vCPU-minutes."]}}